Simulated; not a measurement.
{"formula": "Ba4SbPO", "space_group": "I4mm", "property": "band gap", "method": {"name": "HSE06, without phonons or spin–orbit coupling, but for the values that name the coupling", "program": "dft", "known_error": "In our tests on 150 semiconductors to which it gave 1 to 4 eV, HSE06 missed the measured gap by 0.3 eV on average, and was up to about 1 eV too narrow in ionic ones."}, "notes": ["The change that spin–orbit coupling makes to the gap is from HSE06 made self-consistent with it.", "In our tests on 16 gaps under 4 eV, HSE06 with the coupling was 0.2 eV narrower than measured on average, and it can be 1 eV narrower in an ionic crystal.", "Coordinates of k are in the reciprocal axes of the conventional cell."], "structure": {"cell": {"a": 5.131, "c": 18.069}, "sites": [["Ba", "2a", 0, 0, 0], ["Ba", "2a", 0, 0, 0.3591], ["Ba", "4b", 0, 0.5, 0.1623], ["Sb", "2a", 0, 0, 0.8057], ["P", "2a", 0, 0, 0.536], ["O", "2a", 0, 0, 0.1414]], "relaxed_in": "r²SCAN+rVV10", "starting_structure": "a calculated one from the Alexandria database"}, "values": {"band_gap_eV": 1.21, "gap_type": "direct", "valence_top_at": "zone-boundary point k = (0, 0, 1)", "conduction_bottom_at": "zone-boundary point k = (0, 0, 1)", "least_direct_gap_eV": 1.21, "band_gap_with_spin_orbit_eV": 1.07, "least_direct_gap_with_spin_orbit_eV": 1.07}, "ground_state": {"method": "r²SCAN+rVV10", "program": "dft", "energy_above_hull_meV_per_atom": 2, "band_gap_eV": 0.91, "band_gap_with_spin_orbit_eV": 0.79, "magnetic_order": "none"}, "run_times": {"this_property": ["HSE06 single point with band energies, 2 runs (7 atoms, bands at 1 k-point): 17 s (25 k-points) and 22 s (64 k-points) on 16 vCPUs (AMD EPYC).", "HSE06+SOC single point with band energies (7 atoms, 25 k-points, bands at 1 k-point): 94 s on 16 vCPUs (AMD EPYC).", "Together these used 35 vCPU-minutes."]}}